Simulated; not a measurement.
{"material": "amorphous Y₀.₇Ta₀.₃O₁.₃₁N₀.₃₃ on monolayer MoS₂", "family": "amorphous insulators on monolayer channels", "design": {"channel": "MoS2", "host": "Y", "guest": "Ta", "share": 0.3, "nitrogen": 0.2}, "what": "one cell of amorphous Y₀.₇Ta₀.₃O₁.₃₁N₀.₃₃", "formula": "Ta11Y25N12O47", "method": "Quenched from the melt with the learned potential PET-MAD, which also gave the vibrations, and relaxed with its cell in r²SCAN (our DFT code). The gap with vibrations is from one snapshot, so its difference from the gap at rest is noisy. A gap is at Γ. It passes over one filled level for every 20 anions, and up to as many empty ones that are spread over fewer than ten atoms. The optical permittivity is from r²SCAN in VASP.", "check_against_measurements": {"summary": "This method failed its check, against 20 barriers for holes by photoemission on MoS₂ and WS₂ of one or more layers. A change of insulator was 1.31 eV off (root mean square), where 0.5 was allowed and predicting no change gives 1.28. The values were 1.0 eV off, and the worst, one each of TiO₂ and ZnO, 2.5 eV. Three changes of channel on silica were 0.95 eV off, against 0.57. Six conduction edges by internal photoemission were from 0.4 eV too low to 1.4 eV too high. These figures are from before hydrogen was tethered to the anions in the melt. The channel's gap, which the barrier for electrons subtracts, is unchecked, as are the density, the permittivity and the bonds.", "properties": {}}, "caveats": ["By our own rule, a cell is partly crystallised if its cations' strongest Bragg peak is over half a perfect crystal's. Glassy ones have 0.15 to 0.4 of it, and some lie between.", "The hybrid's gaps of these glasses can miss those of real films by about 2 eV either way. Silica's is 9.9 eV against a measured 8.9 (Afanas'ev and Stesmans, 2000)."], "quench_ps": 13.8, "partly_crystallised": false, "density_g_cm3": 6.118, "optical_permittivity_zz": 4.489, "gap_ev": {"r2scan": 3.486, "hse06": 4.343, "dielectric_dependent_pbe0": 4.878, "dielectric_dependent_pbe0_with_vibrations": 4.679}, "cations": {"Ta": {"anions_around": 5.182, "median_bond_angstrom": 1.958}, "Y": {"anions_around": 6.48, "median_bond_angstrom": 2.323}}, "largest_force_left_ev_angstrom": 0.035, "structure_from_learned_potential": {"lattice_angstrom": [[11.195, 0.0, 0.0], [0.0, 11.195, 0.0], [0.0, 0.0, 11.195]], "sites_fractional": [["O", 0.8827, 0.9598, 0.4476], ["Ta", 0.9315, 0.0526, 0.309], ["O", 0.5168, 0.0455, 0.8067], ["N", 0.4451, 0.6991, 0.4789], ["Y", 0.5538, 0.2797, 0.4862], ["O", 0.0122, 0.5041, 0.0274], ["O", 0.7921, 0.4623, 0.8952], ["O", 0.719, 0.5832, 0.6798], ["O", 0.6302, 0.0673, 0.5276], ["O", 0.973, 0.7932, 0.8163], ["O", 0.0856, 0.989, 0.3236], ["N", 0.235, 0.8286, 0.428], ["O", 0.4748, 0.6993, 0.7742], ["Y", 0.82, 0.136, 0.5717], ["Ta", 0.5095, 0.8722, 0.8001], ["Y", 0.8324, 0.9315, 0.8009], ["O", 0.9741, 0.2803, 0.6346], ["Y", 0.2552, 0.4212, 0.2501], ["O", 0.4881, 0.4471, 0.602], ["O", 0.968, 0.0243, 0.934], ["Y", 0.6194, 0.5085, 0.183], ["Y", 0.4086, 0.6863, 0.284], ["Y", 0.0986, 0.6081, 0.4349], ["Y", 0.8543, 0.7464, 0.4401], ["O", 0.426, 0.4984, 0.218], ["Y", 0.3242, 0.0639, 0.7073], ["O", 0.8902, 0.5311, 0.47], ["N", 0.8103, 0.4335, 0.1679], ["N", 0.5417, 0.288, 0.0883], ["O", 0.7377, 0.3155, 0.5515], ["Y", 0.1418, 0.9089, 0.897], ["Ta", 0.5525, 0.9199, 0.4976], ["O", 0.633, 0.4592, 0.3805], ["Y", 0.6375, 0.1725, 0.8867], ["O", 0.2132, 0.6355, 0.6081], ["O", 0.6688, 0.796, 0.4838], ["Y", 0.1453, 0.4555, 0.8814], ["Y", 0.9679, 0.6892, 0.9914], ["O", 0.916, 0.1972, 0.3961], ["O", 0.4651, 0.9551, 0.3631], ["O", 0.6719, 0.8345, 0.7589], ["O", 0.7865, 0.14, 0.7687], ["Y", 0.3639, 0.6772, 0.9351], ["Y", 0.1475, 0.281, 0.5418], ["N", 0.2615, 0.0182, 0.1268], ["O", 0.1626, 0.4258, 0.4243], ["Y", 0.8567, 0.4514, 0.6554], ["Ta", 0.3888, 0.9294, 0.0592], ["Y", 0.5983, 0.5899, 0.5282], ["O", 0.2114, 0.6161, 0.2725], ["O", 0.1836, 0.8575, 0.692], ["Y", 0.6767, 0.8429, 0.109], ["O", 0.34, 0.4868, 0.8638], ["Ta", 0.0916, 0.6927, 0.7265], ["Y", 0.2814, 0.0659, 0.3409], ["N", 0.344, 0.781, 0.1218], ["Ta", 0.4372, 0.3887, 0.9845], ["O", 0.0158, 0.5378, 0.7388], ["Y", 0.0072, 0.172, 0.7942], ["Ta", 0.319, 0.771, 0.5609], ["O", 0.2003, 0.0892, 0.5329], ["N", 0.4343, 0.9044, 0.6275], ["Y", 0.0746, 0.9312, 0.5354], ["O", 0.9829, 0.1444, 0.1589], ["Ta", 0.8594, 0.0742, 0.0544], ["O", 0.7797, 0.7284, 0.9878], ["Ta", 0.8782, 0.393, 0.0205], ["Y", 0.1511, 0.8126, 0.2253], ["Y", 0.8157, 0.3759, 0.3625], ["O", 0.6789, 0.2126, 0.3057], ["N", 0.395, 0.2285, 0.6118], ["N", 0.8164, 0.9824, 0.1957], ["O", 0.606, 0.6981, 0.221], ["Ta", 0.5523, 0.1712, 0.2097], ["O", 0.545, 0.8145, 0.9682], ["N", 0.3454, 0.8961, 0.8911], ["Y", 0.1623, 0.1848, 0.0791], ["N", 0.4825, 0.3029, 0.8449], ["N", 0.1672, 0.6688, 0.8788], ["O", 0.21, 0.3534, 0.7166], ["O", 0.2015, 0.2293, 0.2634], ["Ta", 0.3873, 0.3644, 0.7088], ["O", 0.7918, 0.226, 0.0186], ["O", 0.022, 0.2918, 0.9505], ["O", 0.5316, 0.5353, 0.9899], ["O", 0.4373, 0.207, 0.3253], ["O", 0.7306, 0.9978, 0.9652], ["O", 0.0603, 0.8337, 0.0605], ["O", 0.1832, 0.1007, 0.8418], ["Y", 0.6626, 0.636, 0.8563], ["O", 0.2727, 0.3552, 0.0455], ["O", 0.9953, 0.7447, 0.5708], ["O", 0.9901, 0.7316, 0.3123], ["O", 0.9598, 0.018, 0.6726], ["O", 0.538, 0.0168, 0.1288]]}, "structure_after_r2scan": {"lattice_angstrom": [[11.466, -0.049, 0.297], [-0.049, 11.048, -0.024], [0.297, -0.024, 11.007]], "sites_fractional": [["O", 0.8786, 0.9478, 0.4612], ["Ta", 0.9217, 0.0378, 0.3153], ["O", 0.5348, 0.0467, 0.7964], ["N", 0.4346, 0.6882, 0.4604], ["Y", 0.5569, 0.2839, 0.4955], ["O", 0.0059, 0.5107, 0.0284], ["O", 0.799, 0.471, 0.8899], ["O", 0.7384, 0.6028, 0.66], ["O", 0.6382, 0.0729, 0.5304], ["O", 0.9849, 0.7926, 0.8225], ["O", 0.0781, 0.9843, 0.3276], ["N", 0.2489, 0.8463, 0.4116], ["O", 0.4959, 0.693, 0.7485], ["Y", 0.82, 0.1352, 0.5849], ["Ta", 0.521, 0.8787, 0.7811], ["Y", 0.8369, 0.9211, 0.8137], ["O", 0.9776, 0.2788, 0.6356], ["Y", 0.2666, 0.3994, 0.2623], ["O", 0.496, 0.4421, 0.6237], ["O", 0.9641, 0.0193, 0.9404], ["Y", 0.6194, 0.5003, 0.1871], ["Y", 0.4026, 0.6771, 0.2647], ["Y", 0.0948, 0.5964, 0.4367], ["Y", 0.8508, 0.7318, 0.4652], ["O", 0.424, 0.4887, 0.1844], ["Y", 0.3166, 0.0531, 0.705], ["O", 0.9055, 0.5171, 0.4694], ["N", 0.8084, 0.4429, 0.1694], ["N", 0.5423, 0.2861, 0.0937], ["O", 0.7393, 0.3182, 0.5592], ["Y", 0.1435, 0.9048, 0.9011], ["Ta", 0.5619, 0.9344, 0.4806], ["O", 0.6305, 0.4673, 0.3906], ["Y", 0.6342, 0.1725, 0.9037], ["O", 0.2149, 0.6413, 0.595], ["O", 0.6628, 0.8, 0.4644], ["Y", 0.1509, 0.459, 0.8959], ["Y", 0.9561, 0.6936, 0.9987], ["O", 0.8925, 0.1867, 0.393], ["O", 0.4871, 0.9955, 0.3465], ["O", 0.6818, 0.8471, 0.7375], ["O", 0.7925, 0.1513, 0.7831], ["Y", 0.3742, 0.679, 0.9182], ["Y", 0.1599, 0.2812, 0.5603], ["N", 0.2576, 0.0169, 0.1198], ["O", 0.1768, 0.4207, 0.4376], ["Y", 0.8606, 0.4499, 0.6608], ["Ta", 0.3853, 0.9339, 0.046], ["Y", 0.5797, 0.6038, 0.5482], ["O", 0.2131, 0.6054, 0.2716], ["O", 0.1898, 0.8622, 0.6852], ["Y", 0.6622, 0.8504, 0.1033], ["O", 0.3447, 0.4861, 0.8741], ["Ta", 0.0991, 0.6882, 0.7271], ["Y", 0.2713, 0.064, 0.3392], ["N", 0.3429, 0.7808, 0.1077], ["Ta", 0.4363, 0.3937, 0.0003], ["O", 0.0247, 0.5331, 0.7412], ["Y", 0.0032, 0.1708, 0.7992], ["Ta", 0.3204, 0.7786, 0.5434], ["O", 0.1981, 0.0873, 0.5366], ["N", 0.4423, 0.9047, 0.6115], ["Y", 0.0709, 0.9278, 0.5354], ["O", 0.9777, 0.1349, 0.1634], ["Ta", 0.8547, 0.076, 0.0622], ["O", 0.78, 0.7515, 0.9687], ["Ta", 0.8758, 0.3972, 0.0186], ["Y", 0.1506, 0.8053, 0.2257], ["Y", 0.8105, 0.3742, 0.3673], ["O", 0.6569, 0.2208, 0.3111], ["N", 0.3934, 0.2235, 0.6163], ["N", 0.8064, 0.9759, 0.2026], ["O", 0.5946, 0.6929, 0.2023], ["Ta", 0.5359, 0.1695, 0.2192], ["O", 0.547, 0.8108, 0.9471], ["N", 0.3517, 0.9011, 0.8749], ["Y", 0.1539, 0.1824, 0.0773], ["N", 0.4742, 0.2909, 0.8602], ["N", 0.1774, 0.6707, 0.8748], ["O", 0.2144, 0.3507, 0.7353], ["O", 0.1852, 0.2209, 0.266], ["Ta", 0.389, 0.3541, 0.7265], ["O", 0.7922, 0.2312, 0.0285], ["O", 0.019, 0.2939, 0.958], ["O", 0.5421, 0.5326, 0.9765], ["O", 0.4148, 0.2312, 0.324], ["O", 0.73, 0.0018, 0.9719], ["O", 0.0578, 0.8303, 0.0671], ["O", 0.1764, 0.0988, 0.8456], ["Y", 0.6676, 0.6421, 0.8486], ["O", 0.2679, 0.352, 0.0535], ["O", 0.9996, 0.7392, 0.5787], ["O", 0.9915, 0.7289, 0.3281], ["O", 0.958, 0.0155, 0.6779], ["O", 0.5283, 0.0231, 0.1073]]}, "run_times": ["r²SCAN and HSE06 on the channel in our DFT code, 2 runs (3 to 12 atoms): 8 to 30 s each on 16 vCPUs (AMD EPYC, Intel Xeon).", "melt, quench and vibrations of the glass with PET-MAD, 6 runs (95 atoms): 1,697 to 2,143 s each on 4 vCPUs (AMD EPYC).", "r²SCAN relaxation of the glass in our DFT code, 6 runs (95 atoms): 144 to 539 s each on 16 vCPUs (AMD EPYC, Intel Xeon).", "levels of the glass in our DFT code, once with HSE06 and twice with dielectric-dependent PBE0, 6 runs (95 atoms): 181 to 455 s each on 16 vCPUs (AMD EPYC, Intel Xeon).", "melt and quench of the film with PET-MAD, 16 runs (117 atoms): 1,217 to 2,464 s each on 4 vCPUs (AMD EPYC).", "relaxation of the sheet on the film with PET-MAD and D3, 16 runs (153 atoms): 369 to 781 s each on 4 vCPUs (AMD EPYC).", "r²SCAN+rVV10 relaxation of the stack in our DFT code, 15 runs (153 atoms): 61 to 150 s each on 16 vCPUs (AMD EPYC, Intel Xeon).", "r²SCAN+rVV10 relaxation of the stack in our DFT code, with no result as it stopped with an error, 2 runs: 111 to 113 s each on 16 vCPUs (AMD EPYC)."]}